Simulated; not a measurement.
{"step": "As• + H₂O → As–OH + H", "site": "a dangling bond on As, backed by three Ga", "place": "1.3 Å into the GaAs from interface 1, the upper (110) face of GaAs under HfO₂", "stack": "HfO₂ on GaAs(110)", "series": ["a molecule that passivates one dangling bond and frees an H atom (at H101, a dangling bond on As, backed by three Ga) in a stack of HfO₂ on GaAs(110), by the molecule", "the step X• + H₂O → X–OH + H (X is the site's own atom), at the dangling bonds in a stack of HfO₂ on GaAs(110)"], "model": "The clean cell has 217 atoms and is 11.3 × 12.0 Å in the plane. It repeats 16 Å of GaAs and 11 Å of amorphous HfO₂, with no vacuum. The cell is a periodic stack of 16 Å of GaAs(110), at its own r²SCAN lattice in the plane, and 11 Å of amorphous HfO₂, of about 9.7 g/cm³. The channel's two faces have 10 As–Hf, 10 Ga–O, 2 Ga–H and 2 As–H bonds. The film has just enough oxygen to close every shell. The learned potentials NEP89 and PET-MAD melted the film and cooled it over about 160 ps, with restraints that kept the faces' chosen bonds, the layers and a small dipole, and kept it from crystallising. It was chosen from several such quenches for a clean gap and a weak field in the channel, in r²SCAN. r²SCAN made and undid 12 defects in it, to let it settle, and relaxed its atoms and its period. A real interface has many local structures, and this is only one model. Its faces' As was allowed to bond to the film's metal but not to O, which sets a large dipole. One As atom there is threefold. In HSE06 the film's bands, and probably its defects' levels with them, lie 1.1 eV lower against the channel than on a cation-terminated (001) face, and the barrier for electrons is 1.0 eV in place of 2.1.", "method": "Plane-wave PAW DFT in our DFT code, with waves that fade out about a cutoff of 510 eV and end at 561, the one k-point (¼, ¼, ¼) and 0.01 eV of Gaussian smearing. A model of springs sketched routes for this step, with its possible partners and the sides from which they meet. A learned potential followed those, and proposed 4 routes. The meta-GGA r²SCAN took a single point at each one's top, and relaxed the ends of each, with all atoms free in a fixed lattice. It ran a climbing-image nudged elastic band of five inner images on 1 of them. The screened hybrid HSE06 then relaxed that route's ends and band again. The values in the double range-separated hybrid HISS and the long-range corrected hybrid LC-ωPBE are single points on HSE06's structures. The values in r²SCAN+rVV10 and the GGA RPBE are single points on r²SCAN's structures. The periodic images of each stage's fitted dipole are removed by this study's own model of layered dielectrics. Every functional's start, top and end were solved with a search for lower electronic states. This is one step at one site of one model, and another mechanism can be lower. The energies have no vibrations, tunnelling or temperature.", "known_errors": "Against 10 measured activation energies of H₂'s reaction with dangling bonds and of the H's loss, with zero-point terms, HSE06 was 0.35 eV off on average (16% of their size). That missed our marks, but beat predicting no change between like cases. The others' mean misses were: HISS 0.36 eV (17%), r²SCAN 0.39 eV (18%). At the Si and Ge of a channel, its barriers counted from H₂ in the gas were on average 0.33 eV too low (21%), and its energies to free an H atom 0.48 eV too high (18%). Some of the measured barriers count from H₂ dissolved in the oxide, which could move that first error by 0.1 eV (6%) either way. Those are all in Si, SiGe, SiC or SiO₂, and no other material's, passivant's or step's energy was checked. In 162 cases drawn at random, a wider search from another seed found a top over 0.1 eV lower in r²SCAN for 11, by up to 1.05 eV (65% of its barrier). In 124 cases, VASP's r²SCAN barrier on the same structures differed by 0.01 eV on average (0.9%).", "notes": ["In HSE06 and r²SCAN the H that is given off ends bonded to Ga85 and Hf131, and not as a free atom.", "In HSE06, HISS, LC-ωPBE, r²SCAN, r²SCAN+rVV10 and RPBE the start has a hole in the stack's own bands, or on atoms further from the site. Its energy then may depend on this thin cell, so no barrier or reaction energy uses it.", "In HSE06, HISS, LC-ωPBE, r²SCAN, r²SCAN+rVV10 and RPBE the end has a hole in the stack's own bands, or on atoms further from the site. Its energy then may depend on this thin cell, so no barrier or reaction energy uses it."], "conventions": "The reaction energy is the end's less the start's. Each is this route's own local minimum, with the reactants or the products side by side, and their lowest form can lie well under it. Atoms keep their numbers in the clean stack, but for added ones and the site's own H, which follow those, and z runs across the layers. Each near atom is given in one periodic image, so a bond may cross the cell's edge. An IAO charge is an atom's charge in our DFT code's intrinsic atomic orbitals.", "bonds_in_HSE06": {"broken": ["As93–Hf131", "O102–Hf154", "Hf182–O218", "O218–H220"], "formed": ["Ga85–H220", "As93–O218", "Hf131–O218", "Hf131–H220"]}, "paths": {"HSE06": {"distance_along_it_angstrom": [0.0, 1.37, 1.86, 3.31, 5.08, 6.78, 8.38], "uncorrected_energy_eV": [0.0, 0.17, 0.14, 0.65, 1.75, 1.51, 0.88], "lengths_angstrom": {"Ga85–H220": [4.08, 4.0, 4.11, 3.29, 2.59, 2.29, 1.72], "As93–Hf131": [3.04, 3.3, 3.16, 3.5, 3.45, 3.39, 3.48], "As93–O218": [3.08, 2.96, 3.02, 3.2, 2.07, 1.86, 1.87], "O102–Hf154": [2.38, 2.17, 2.18, 2.29, 2.4, 2.85, 3.3], "Hf131–O218": [3.63, 3.46, 3.45, 3.77, 3.3, 2.51, 2.22], "Hf131–H220": [3.14, 2.96, 3.02, 2.7, 2.15, 2.06, 2.05], "Hf182–O218": [2.18, 2.31, 2.28, 2.0, 2.39, 3.02, 3.26], "O218–H220": [0.99, 1.04, 1.01, 1.91, 2.35, 2.32, 2.62]}}, "r²SCAN": {"distance_along_it_angstrom": [0.0, 1.1, 1.68, 3.23, 4.35, 5.46, 6.54], "uncorrected_energy_eV": [0.0, 0.66, 0.65, 1.76, 1.66, 1.27, 0.81], "lengths_angstrom": {"Ga85–H220": [4.06, 3.39, 3.21, 2.6, 2.48, 2.17, 1.71], "As93–Hf131": [3.05, 3.52, 3.5, 3.45, 3.44, 3.47, 3.5], "As93–O218": [3.06, 3.15, 3.16, 2.09, 1.88, 1.88, 1.88], "O102–Hf154": [2.38, 2.25, 2.33, 2.43, 2.66, 3.09, 3.28], "Hf131–O218": [3.64, 3.57, 3.71, 3.3, 2.86, 2.35, 2.22], "Hf131–H220": [3.15, 2.82, 2.56, 2.09, 2.02, 1.91, 2.05], "Hf182–O218": [2.18, 2.02, 2.0, 2.39, 2.85, 3.1, 3.24], "O218–H220": [0.99, 1.72, 1.98, 2.39, 2.4, 2.39, 2.62]}}}, "hydrogen's_vibrations_in_r²SCAN": {"moving_atoms_with_all_others_held": ["H220"], "harmonic_modes_per_cm": {"start": [662, 1113, 2962], "top": [548, 839, 1700], "end": [617, 880, 1525]}, "note": "The top's unstable mode needs atoms that are held here, so it isn't among these, and the top's zero-point term keeps a mode too many.", "zero_point_energy_to_add_eV": {"barrier": {"H": -0.102, "D": -0.072}, "reverse_barrier": {"H": 0.004, "D": 0.003}, "reaction_energy": {"H": -0.106, "D": -0.075}}}, "electrons_in_HSE06": {"gap of GaAs, eV": 1.25, "start": {"iao_charges": {"O218": -0.67, "H219": 0.37, "H220": 0.34, "As93": -0.35}, "hirshfeld_spins": {"As87": 0.07, "As79": 0.04, "As83": 0.04, "As70": 0.04}}, "top": {"iao_charges": {"O218": -0.78, "H219": 0.36, "H220": -0.09, "As93": 0.36}, "hirshfeld_spins": {"As93": 0.29, "Ga85": 0.11, "O218": 0.09, "As77": 0.06}, "localised orbitals over the valence edge of GaAs": [{"eV": -0.38, "spin": "up", "filling": 1.0, "largest_shares": {"As93": 0.18, "H220": 0.07, "Ga85": 0.07, "As77": 0.06}}, {"eV": 0.59, "spin": "down", "filling": 0.0, "largest_shares": {"As93": 0.22, "Ga85": 0.11, "H220": 0.1, "Ga82": 0.07}}]}, "end": {"iao_charges": {"O218": -0.69, "H219": 0.39, "H220": -0.24, "As93": 0.32}, "hirshfeld_spins": {"As95": 0.05, "As86": 0.04, "As70": 0.04, "As65": 0.04}}}, "ends_in_HSE06": {"start": [{"atom": "O218", "bonds_angstrom": {"H220": 0.986, "H219": 0.999, "Hf182": 2.179}, "bond_angles_degrees": [110.3, 113.0, 115.3]}, {"atom": "H219", "bonds_angstrom": {"O218": 0.999}}, {"atom": "H220", "bonds_angstrom": {"O218": 0.986}}, {"atom": "As93", "bonds_angstrom": {"Ga88": 2.405, "Ga85": 2.446, "Ga82": 2.494, "Hf131": 3.044}, "bond_angles_degrees": [83.7, 98.3, 103.4, 104.9, 123.2, 146.2]}], "end": [{"atom": "O218", "bonds_angstrom": {"H219": 0.988, "As93": 1.866, "Hf131": 2.215}, "bond_angles_degrees": [109.5, 116.8, 117.5]}, {"atom": "H219", "bonds_angstrom": {"O218": 0.988}}, {"atom": "H220", "bonds_angstrom": {"Ga85": 1.723, "Hf131": 2.046}, "bond_angles_degrees": [155.2]}, {"atom": "As93", "bonds_angstrom": {"O218": 1.866, "Ga82": 2.401, "Ga88": 2.431, "Ga85": 2.637}, "bond_angles_degrees": [87.9, 96.4, 105.3, 114.9, 118.5, 122.4]}]}, "near_atoms_in_HSE06_angstrom": {"start": {"H220": [-1.95, -0.77, -0.48], "As93": [0.0, -0.56, -1.21], "Hf131": [0.18, -0.68, 1.83], "O173": [-1.23, 0.8, 1.64], "O218": [-2.86, -0.97, -0.14], "Ga85": [1.27, 1.5, -1.55], "O98": [1.29, -2.36, 0.82], "Ga88": [1.02, -2.73, -1.09], "O97": [2.44, 2.2, -0.34], "H219": [-3.05, -1.95, -0.23], "O171": [-1.57, -1.76, 2.14], "O100": [-3.22, 1.42, 0.29], "O119": [2.24, -0.48, 2.46], "As92": [-0.43, 3.24, -1.27], "Hf182": [-3.25, -0.12, 1.82], "O143": [1.34, 2.59, 2.28], "Ga82": [-1.5, -0.66, -3.2], "Hf162": [2.74, 3.32, 1.14], "As83": [-3.07, 1.22, -3.23], "Ga91": [-4.46, 1.22, -1.17], "Hf172": [-2.99, -3.47, 1.79], "As95": [-0.3, -4.78, -1.03], "O135": [-4.34, -1.86, 1.87], "O102": [-3.68, -3.33, -0.08], "As79": [-2.82, -2.76, -3.43], "O145": [-5.08, 0.8, 2.12], "Ga94": [-4.53, -3.0, -1.79], "As87": [5.54, -0.92, -1.17], "Hf154": [5.53, -3.05, 0.95]}, "top, those over 0.1 Å from the start": {"H220": [0.0, 0.0, 0.0], "As93": [-0.4, -0.71, -1.34], "Hf131": [0.24, -0.62, 2.05], "O173": [-1.16, 0.85, 1.69], "O218": [-2.12, -1.0, -0.22], "Ga85": [1.2, 1.62, -1.63], "O98": [1.28, -2.25, 0.85], "Ga88": [0.95, -2.76, -0.99], "O97": [2.3, 2.07, -0.27], "H219": [-2.48, -1.86, -0.49], "O171": [-1.51, -1.71, 2.29], "O119": [2.31, -0.51, 2.54], "Hf182": [-3.12, -0.14, 1.76], "O143": [1.45, 2.58, 2.38], "Ga82": [-1.81, -0.63, -3.48], "As83": [-3.19, 1.3, -3.25], "O135": [-4.24, -1.83, 1.76], "As79": [-2.9, -2.81, -3.49]}, "end, those over 0.1 Å from the start": {"H220": [1.1, 0.52, 0.34], "As93": [-0.02, -0.83, -1.79], "Hf131": [0.13, -0.67, 1.69], "O173": [-1.25, 0.82, 1.85], "O218": [-0.99, -0.96, -0.2], "Ga85": [1.29, 1.37, -1.15], "O98": [1.28, -2.32, 0.72], "Ga88": [1.1, -2.9, -1.17], "O97": [2.55, 2.6, -0.44], "H219": [-1.61, -1.73, -0.26], "O171": [-1.73, -1.7, 2.15], "O100": [-3.13, 1.13, 0.32], "As92": [-0.42, 3.12, -1.2], "Hf182": [-3.27, -0.13, 1.97], "Ga82": [-1.65, -0.88, -3.54], "Hf162": [2.7, 3.44, 1.22], "As83": [-3.04, 1.1, -3.25], "Ga91": [-4.36, 1.12, -1.14], "Hf172": [-2.98, -3.42, 1.64], "As95": [-0.27, -4.9, -1.07], "O135": [-4.37, -1.83, 1.62], "O102": [-2.87, -3.06, -0.26], "As79": [-2.86, -2.96, -3.61], "Ga94": [-4.15, -2.93, -1.63], "As87": [5.68, -1.01, -1.17], "Hf154": [5.38, -2.97, 0.91]}}, "run_times": ["r²SCAN relaxation in our DFT code (217 atoms): 143 s on 16 vCPUs (AMD EPYC).", "r²SCAN single point with a search for lower states in our DFT code, 5 runs (216 to 219 atoms): 256 to 788 s each on 32 vCPUs (AMD EPYC, Intel Xeon).", "sketches of the reaction's routes from a model of springs: 5 s on 2 vCPUs (AMD EPYC).", "searches for saddles and their ends with a learned potential, and not DFT (219 atoms): 145 s on one shared H100.", "r²SCAN single point in our DFT code, 4 runs (219 atoms): 90 to 291 s each on 32 vCPUs (AMD EPYC, Intel Xeon).", "r²SCAN relaxation of a reaction's end in our DFT code, 9 runs (216 to 219 atoms): 264 to 528 s each on 32 vCPUs (AMD EPYC, Intel Xeon).", "r²SCAN elastic band in our DFT code (219 atoms): 3,184 s on 32 vCPUs (AMD EPYC).", "HSE06 relaxation in our DFT code (217 atoms): 416 s on 32 vCPUs (AMD EPYC).", "HSE06 single point with a search for lower states in our DFT code, 5 runs (216 to 219 atoms): 73 to 89 s each on one H100.", "HSE06 relaxation of a reaction's end in our DFT code, 3 runs (216 to 219 atoms): 1,102 to 3,303 s each on 32 vCPUs (AMD EPYC, AMD EPYC 9755, Intel Xeon).", "HSE06 elastic band in our DFT code (219 atoms): 796 s on one H100.", "HISS single point with a search for lower states in our DFT code, 3 runs (219 atoms): 87 to 110 s each on one H100.", "HISS single point with a search for lower states in our DFT code (217 atoms): 97 s on one H200.", "HISS single point with a search for lower states in our DFT code (216 atoms): 1,539 s on 60 vCPUs (AMD EPYC).", "RPBE single point with a search for lower states in our DFT code, 4 runs (217 to 219 atoms): 167 to 338 s each on 32 vCPUs (AMD EPYC, Intel Xeon).", "RPBE single point with a search for lower states in our DFT code (216 atoms): 20 s on one H100.", "r²SCAN+rVV10 single point with a search for lower states in our DFT code, 4 runs (217 to 219 atoms): 193 to 952 s each on 32 vCPUs (AMD EPYC, Intel Xeon).", "r²SCAN+rVV10 single point with a search for lower states in our DFT code (216 atoms): 26 s on one H100.", "LC-ωPBE single point with a search for lower states in our DFT code, 3 runs (219 atoms): 209 to 246 s each on one H100.", "LC-ωPBE single point with a search for lower states in our DFT code (217 atoms): 142 s on one H200.", "LC-ωPBE single point with a search for lower states in our DFT code (216 atoms): 7,214 s on 60 vCPUs (Intel Xeon).", "r²SCAN displacements of hydrogen in our DFT code, 3 runs (219 atoms): 337 to 1,701 s each on 32 vCPUs (AMD EPYC, Intel Xeon)."]}